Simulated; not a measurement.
{"formula": "Rb2NiPd2O6", "space_group": "C2/m", "property": "band gap", "method": {"name": "HSE06, without phonons or spin–orbit coupling", "program": "dft", "known_error": "In our tests on 44 magnetic insulators of 3d metals, HSE06 missed the measured gap, mostly an edge of absorption, by 0.7 eV on average, and was usually too wide."}, "notes": ["Whether the gap is direct is judged in the zone of the magnetic cell, which is twice as large as the crystal's primitive cell and folds its bands.", "Excitations within a partly filled d shell can absorb light far below this gap.", "The remaining notes are on the crystal's structure and ground state.", "r²SCAN+U can choose the wrong magnetic order, or give one to a crystal that really has none."], "structure": {"cell": {"a": 5.348, "b": 9.28, "c": 6.556, "beta": 104.87}, "sites": [["Rb", "4g", 0, 0.1652, 0], ["Ni", "2c", 0, 0, 0.5], ["Pd", "4h", 0, 0.3339, 0.5], ["O", "4i", 0.2924, 0, 0.3396], ["O", "8j", 0.2205, 0.1706, 0.6583]], "relaxed_in": "r²SCAN+U (U = 2.4 eV on Ni)", "starting_structure": "a guess, made by putting other elements into another crystal's structure, and relaxing or resizing it with learned potentials"}, "values": {"band_gap_eV": 2.75, "gap_type": "direct", "least_direct_gap_eV": 2.75, "sizes_of_the_largest_moments_within_atomic_spheres_μB": {"Ni": 1.71}}, "ground_state": {"method": "r²SCAN+U", "program": "dft", "energy_above_hull_meV_per_atom": 0, "band_gap_eV": 1.59, "magnetic_order": "antiferromagnetic"}, "run_times": {"this_property": ["HSE06 single point with band energies (22 atoms, 24 k-points, bands at 7 k-points, spin-polarised): 29 s on 16 vCPUs (AMD EPYC)."]}}